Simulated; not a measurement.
{"formula": "Pd2Zn", "space_group": "I4/mmm", "property": "Bader charges", "method": {"name": "r²SCAN, with Bader's analysis of the density", "program": "our DFT code", "known_error": "In our tests on over 100 crystals, our DFT code's and VASP's mean charges of an element differed by 0.01 e in the median, and by about 0.3 e at most, in perchlorates, where our DFT code's match a calculation with all the electrons."}, "notes": ["A Bader charge is not an oxidation state: in a salt it's usually smaller, and in an alloy it also counts how the atoms share the space.", "Our own script averages the atoms' charges, and gives any maximum of the density on a bond between two like atoms of a non-metal or metalloid to those atoms.", "Electrons between the atoms, as in an electride, count as an atom's unless the density has a maximum there."], "caution": "The crystal's structure or ground state is in some doubt; see the notes after the results.", "values": {"mean_charges_e": {"Pd": -0.26, "Zn": 0.52}, "mean_basin_volumes_Å3": {"Pd": 16.0, "Zn": 10.7}}, "structure": {"cell": {"a": 2.894, "c": 10.207}, "sites": [["Pd", "4e", 0, 0, 0.3447], ["Zn", "2a", 0, 0, 0]], "relaxed_in": "r²SCAN", "starting_structure": "a calculated one from the Alexandria database"}, "ground_state": {"method": "r²SCAN", "program": "our DFT code", "energy_above_hull_meV_per_atom": 13, "magnetic_order": "none"}, "notes_on_the_results": {"notes": ["The remaining notes are on the crystal's structure and ground state.", "The crystal lies 13 meV per atom above another structure of this formula, one from the Materials Project in space group Pnma."]}, "run_times": {"this_property": ["Our DFT code, r²SCAN single point with Bader charges (3 atoms, 6,561 k-points): 15 s on 4 vCPUs (AMD EPYC)."]}}